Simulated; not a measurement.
{"formula": "Na3Pb2NbS6", "space_group": "C2/m", "property": "orbital make-up of the electronic states", "method": {"name": "r²SCAN, with Löwdin's projections of the states", "program": "our DFT code", "known_error": "In our tests on 61 crystals, our DFT code and VASP agreed within 0.05 eV on a centre and 1 point on a share nine times in ten, but another choice of orbitals often changes a share by 10 to 60% of itself, and typically moves a centre by 0.1 eV, or by 0.3 for an early metal's d and 0.7 for a metal's p."}, "notes": ["Our DFT code projects the states on free atoms' orbitals, made orthogonal by Löwdin's method, and our own script averages over energy, so counts and shares are approximate.", "A shell's centre is the mean energy of the middle 80% of its filled states, over all its element's atoms, and its marks are the means around their 10% and 90% points. Its count includes its share of the bonds, so a formally empty shell has one too.", "Energies are from the valence-band top, and states are counted down to −17 eV. A shell may have gaps between its marks, so its centre is a mean and needn't be a level. Weight in a distant band can pull a mark far out, and the centre too.", "The shares of the highest filled and the lowest empty state are means over any states that are degenerate with them. Those within 0.3 eV can differ, since a flatter band nearby can outweigh that state.", "The rest of the states lies in shells that aren't named, such as most elements' outer s, or in no orbital, as between the atoms. Most metals' empty p shells aren't projected on, so their neighbours' counts and shares take in part of that weight.", "These states are calculated without spin–orbit coupling, which would split Pb 6p."], "caution": "The crystal's structure or ground state is in some doubt; see the notes after the results.", "values": {"filled_shells": {"Pb 6s": {"electrons_per_atom": 1.9, "centre_eV": -7.04, "lower_mark_eV": -10.0, "upper_mark_eV": -1.1}, "Pb 6p": {"electrons_per_atom": 1.6, "centre_eV": null, "lower_mark_eV": null, "upper_mark_eV": -1.8}, "Nb 4d": {"electrons_per_atom": 3.7, "centre_eV": null, "lower_mark_eV": null, "upper_mark_eV": -1.4}, "S 3p": {"electrons_per_atom": 4.8, "centre_eV": -2.66, "lower_mark_eV": -4.5, "upper_mark_eV": -1.2}}, "shares_within_0.3_eV_of_the_valence_band_top_percent": {"S 3p": 74, "Pb 6s": 19, "Nb 4d": 5, "Pb 6p": 1, "the rest": 2}, "shares_within_0.3_eV_of_the_conduction_band_bottom_percent": {"Nb 4d": 71, "S 3p": 17, "Pb 6p": 6, "Pb 6s": 1, "the rest": 6}, "shares_of_the_highest_filled_state_percent": {"S 3p": 78, "Pb 6s": 20, "the rest": 1}, "shares_of_the_lowest_empty_state_percent": {"Nb 4d": 74, "S 3p": 12, "Pb 6p": 6, "the rest": 8}}, "structure": {"cell": {"a": 7.012, "b": 12.143, "c": 6.876, "beta": 110.35}, "sites": [["Na", "2a", 0, 0, 0], ["Na", "4g", 0, 0.3295, 0], ["Pb", "4h", 0, 0.1661, 0.5], ["Nb", "2d", 0, 0.5, 0.5], ["S", "4i", 0.2862, 0, 0.7221], ["S", "8j", 0.2218, 0.3542, 0.7277]], "relaxed_in": "r²SCAN", "starting_structure": "a calculated one from the Alexandria database"}, "ground_state": {"method": "r²SCAN", "program": "our DFT code", "energy_above_hull_meV_per_atom": 18, "magnetic_order": "none"}, "notes_on_the_results": {"notes": ["Part of Pb 6p lies far down, among the s bands, which pull its lower mark down to −12.7 eV, and can pull its centre too, which comes out at −4.84 eV, so neither is given as a value.", "Part of Nb 4d lies far down, among the s bands, which pull its lower mark down to −9.5 eV, and can pull its centre too, which comes out at −3.71 eV, so neither is given as a value.", "The remaining notes are on the crystal's structure and ground state.", "Spin–orbit coupling narrows the gap in r²SCAN little, if at all. In our tests on such compounds of Pb, Bi or Po, that gap was typically 20 to 30% narrower than HSE06's, which may itself be too wide."]}, "run_times": {"this_property": ["Our DFT code, r²SCAN single point with density of states (12 atoms, 5×5×5 k-mesh, 900-point k-mesh for the density of states): 39 s on 16 vCPUs (Intel Xeon)."]}}